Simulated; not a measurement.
{"formula": "YCdCr2O8", "space_group": "I-4m2", "property": "relaxed structure and formation energy", "method": {"name": "r²SCAN+U (U = 1 eV on Cr)", "program": "dft", "known_error": "On oxides and halides with a U in our tests, it missed measured formation enthalpies by 0.03 eV per atom and volumes by 1% on average. Its competing phases and elements may have used any of our builds. Put on one zero, their energies agreed within 0.13 meV per atom in nine of ten, but about one magnetic run in fifty ended in another state."}, "notes": ["A learned potential took the relaxation's first steps, and DFT finished it. No distortion of lower symmetry was looked for, except any that an order of spins or orbitals brings, so the crystal may be unstable against one.", "The hull is built from a list of measured and predicted phases of these elements, in the same method. Most of those were relaxed by a learned potential and then loosely by DFT, which in a few left the potential's cell as it was.", "The energies of the metals with a U, and of O₂, F₂ and Cl₂, each have a shift that is fitted to measured formation enthalpies.", "A label such as Cr1 counts that element's sites, in the structure's order.", "The formation energy is relative to hcp Y (ferromagnetic in r²SCAN, unlike the real metal; the moments lower that metal by about 40 meV per Y atom), hcp Cd, Cr's fitted energy and O₂'s fitted energy.", "Our list of phases has no other structure of this formula, so none was compared.", "r²SCAN+U can choose the wrong magnetic order, or give one to a crystal that really has none."], "caution": "Some of these results are doubtful; see the notes after them.", "values": {"formation_energy_eV_per_atom": -2.189, "energy_above_hull_meV_per_atom": 26, "band_gap_eV": 0.0, "states_at_fermi_level_per_eV_per_atom": 0.07, "unenhanced_sommerfeld_coefficient_mJ_per_K2_per_mol_of_atoms": 0.16, "density_g_per_cm3": 4.56, "volume_Å3_per_atom": 13.14, "magnetic_order": "ferromagnetic", "kind_of_order_is_decided_in_this_method": false, "net_moment_μB_per_formula_unit": 1.0, "dimensions_of_bonding": 3, "is_polar": false, "nearest_neighbours_Å": {"Cr–O": 1.65, "Y–O": 2.28, "Cd–O": 2.33}, "neighbours": {"Y": "8 O (4 at 2.28 and 4 at 2.45 Å) [distorted YO₈ triangular dodecahedron]", "Cd": "8 O (4 at 2.33 and 4 at 2.48 Å) [distorted CdO₈ triangular dodecahedron]", "Cr1": "4 O at 1.65 Å [CrO₄ tetrahedron, angles 102 to 113°]", "Cr2": "4 O at 1.69 Å [CrO₄ tetrahedron, angles 105 to 112°]", "O1": "1 Cr at 1.65 Å, 1 Cd at 2.33 Å and 1 Y at 2.45 Å", "O2": "1 Cr at 1.69 Å, 1 Y at 2.28 Å and 1 Cd at 2.48 Å"}, "shortest_distances_of_other_pairs_Å": {"Y–Cr": 3.12, "Cd–Cr": 3.12, "Y–Cd": 3.88, "Cr–Cr": 3.88}, "lowest_mixture_of_other_formulas": [{"formula": "CdCrO4", "space_group": "Cmcm", "share_of_atoms": 0.5, "formation_energy_eV_per_atom": -1.638, "structure_is_from": "the Materials Project"}, {"formula": "YCrO4", "space_group": "I4_1/amd", "share_of_atoms": 0.5, "formation_energy_eV_per_atom": -2.792, "structure_is_from": "the Materials Project"}], "energy_above_that_mixture_meV_per_atom": 26}, "structure": {"cell": {"a": 7.112, "c": 6.234}, "sites": [["Y", "2a", 0, 0, 0], ["Cd", "2c", 0, 0.5, 0.25], ["Cr", "2b", 0, 0, 0.5], ["Cr", "2d", 0, 0.5, 0.75], ["O", "8i", 0.1803, 0, 0.6654], ["O", "8i", 0.3114, 0, 0.0855]], "relaxed_in": "r²SCAN+U (U = 1 eV on Cr)", "before_relaxation": {"source": "a calculated one from the Alexandria database", "space_group": "I-4m2", "cell": {"a": 7.243, "c": 6.293}, "sites": [["Y", "2a", 0, 0, 0], ["Cd", "2c", 0, 0.5, 0.25], ["Cr", "2b", 0, 0, 0.5], ["Cr", "2d", 0, 0.5, 0.75], ["O", "8i", 0.1791, 0, 0.6663], ["O", "8i", 0.3106, 0, 0.0837]]}}, "notes_on_the_results": {"notes": ["The states at the Fermi level are averaged over about 0.1 eV. Its bands overlap so little that this average may be what gives it most of them, so they and the Sommerfeld coefficient are only rough.", "Through its 8 O, Y shares edges with 4 Cd and 2 Cr, and corners with 4 Cr. Through its 8 O, Cd shares edges with 4 Y and 2 Cr, and corners with 4 Cr. Through its 4 O, Cr1 shares edges with 2 Y, and corners with 4 Cd. Through its 4 O, Cr2 shares edges with 2 Cd, and corners with 4 Y.", "The magnetic order is undecided, since the lowest states are too close to rank with confidence.", "The gap depends on the order: in r²SCAN+U and on the same k-points, another state, with opposed spins and no net moment, has a gap of 0.26 eV.", "The Cr ions lie on a symmetry axis and, by a rough count from the net moment, may have their d level partly filled, and no run started from a Jahn–Teller distortion that alternates from ion to ion. So r²SCAN+U could have missed a gap that needs such a distortion, or an order of the orbitals or charges.", "Occupations of the d shells' natural orbitals, out of 1 for each spin, with U = 1 eV on Cr: Cr1, majority 0.48, 0.45 × 2, 0.44, 0.43 and minority 0.43 × 2, 0.42 × 2, 0.38; Cr2, majority 0.91, 0.45, 0.43, 0.40 × 2 and minority 0.37 × 3, 0.34, 0.27.", "The electrons with a U may settle in several states, and this is the lowest that a search found in this cell.", "It has no gap, as the valence and conduction bands overlap, by at least 0.07 eV.", "The crystal comes out as a metal with its U, which suits insulators: a U favours moments, and an order of charges or orbitals that would open a gap can be missed."]}, "run_times": {"relaxation_and_ground_state": ["The learned potential PET-OMat, first guess at the structure, which DFT may not use (12 atoms): 11 s on 4 vCPUs (AMD EPYC).", "r²SCAN+U single point, 12 runs (12 atoms): from 14 s (32 k-points, spin-polarised, light settings) to 38 s (192 k-points, spin-polarised, light settings) on 4 vCPUs (Intel Xeon), summing to 5.4 min.", "r²SCAN+U single point, 12 runs (spin-polarised): from 17 s (24 atoms, 108 k-points, light settings) to 90 s (24 atoms, 288 k-points) on 16 vCPUs, summing to 8.7 min.", "r²SCAN+U search for the lowest filling of the orbitals, 2 runs (12 atoms, 3×3×3 k-mesh, spin-polarised, light settings): 16 s to 2.6 min each on 4 vCPUs (Intel Xeon).", "r²SCAN+U relaxation, 5 runs: from 13 s (12 atoms, 256 k-points, 6 steps) to 56 s (48 atoms, 3×3×3 k-mesh, spin-polarised, 4 steps) on 16 vCPUs (Intel Xeon), summing to 2.9 min.", "r²SCAN+U single point with band energies, 3 runs (12 atoms, 576 k-points, spin-polarised): from 32 s (bands at 16 k-points) to 67 s (bands at 425 k-points) on 16 vCPUs (Intel Xeon), summing to 2.5 min.", "Together these used 4.3 vCPU-hours."]}}